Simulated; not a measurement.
{"formula": "LuNb6Cl18", "space_group": "R-3", "property": "magnetic ground state among collinear orders", "method": {"name": "r²SCAN+rVV10", "program": "dft", "known_error": "On insulators without a U in our tests, it told rightly whether a magnet has a net moment or is an antiferromagnet in 124 of 135, missed measured ordered moments by 0.4 μB on average, and gave an order to 9 of 22 that really have none. Its competing phases and elements may have used any of our builds. Put on one zero, their energies agreed within 0.13 meV per atom in nine of ten, but about one magnetic run in fifty ended in another state."}, "notes": ["The moments are spins alone, and a site's is that within a sphere whose radius is about 0.4 of its atom's shortest bond.", "A label such as Cl2 counts that element's sites, in the structure's order."], "caution": "Some of these results are doubtful; see the notes after them.", "values": {"magnetic_order": "antiferromagnetic", "kind_of_order_is_decided_in_this_method": false, "net_moment_μB_per_formula_unit": 0.0, "site_moments_μB": {"Nb": [0.07, -0.07], "Cl2": [0.01, -0.01], "Cl3": [0.02, -0.02]}, "list_of_orders": [{"order": "the ground state's order (spins opposed in none of the Nb–Nb pairs at 6.39 Å and all at 6.96 Å)", "energy_meV_per_magnetic_atom": -0.3}, {"order": "spins opposed in 2/3 of the Nb–Nb pairs at 6.39 Å and 2/3 at 6.96 Å", "energy_meV_per_magnetic_atom": -0.2}, {"order": "spins opposed in 2/3 of the Nb–Nb pairs at 6.39 Å and 1/3 at 6.96 Å", "energy_meV_per_magnetic_atom": -0.1}, {"order": "parallel spins", "energy_meV_per_magnetic_atom": 0}]}, "structure": {"cell": {"a": 9.215, "c": 25.175}, "sites": [["Lu", "3a", 0, 0, 0], ["Nb", "18f", 0.0421, 0.202, 0.5479], ["Cl", "18f", 0.0338, 0.2452, 0.9411], ["Cl", "18f", 0.0484, 0.2341, 0.3892], ["Cl", "18f", 0.0533, 0.2462, 0.1674]], "relaxed_in": "r²SCAN+rVV10", "starting_structure": "a calculated one from the Materials Project"}, "ground_state": {"method": "r²SCAN+rVV10", "program": "dft", "energy_above_hull_meV_per_atom": 0}, "notes_on_the_results": {"notes": ["By their coarse meshes of k-points, the list's energies can be several meV off.", "The magnetic order is undecided, since the lowest states are too close to rank with confidence. One of them has a net moment of 1.0 μB per formula unit, and the values are for another. Spins are parallel out to 6.49 Å, and opposed in all of the Nb–Nb pairs at 6.96 Å and in all at 7.06 Å. Each spin is spread over several atoms or lies between them. The spin density's absolute value adds up to 1.15 μB per formula unit, and the moments within atomic spheres, without their signs, to 0.62. The state that counts as parallel spins has a net moment of 1.00 μB per formula unit.", "This is the lowest state found from six collinear starts. The list's distances and energies, per Nb, are from rougher runs with fewer k-points, on the structure relaxed from parallel spins. With the full k-points, and relaxed only where that promised a gain, this state lies 0.1 meV per Nb below parallel spins. Relaxing this order promised next to no gain, so its structure is the one to which the parallel start relaxed. The gap depends on the order: in r²SCAN+rVV10 and on the same k-points, another state, with a net moment of 1.0 μB per formula unit, has a gap that is 0.06 eV narrower. The list leaves out the starts that lost their opposed spins, or that were compared only on other k-points. On the structure relaxed from parallel spins, this order lies 0.1 meV per Nb below them with the full k-points, and 0.1 below them with a finer mesh.", "In r²SCAN+rVV10, a gap as narrow as this crystal's is often half the real one, or less."]}}